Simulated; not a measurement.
{"formula": "ScRu0.5Mn1.5", "space_group": "P6_3/mmc", "property": "random alloy", "of": {"alloy": "Sc(Ru1-xMnx)2", "x": 0.75}, "method": {"name": "r²SCAN on a special quasirandom cell of 48 atoms, at 0 K and without the entropy of mixing", "program": "The DFT code, and icet 4.0 for the arrangement", "known_error": "We have no test on such alloys, and in our tests on eight alloys of two metals, the mixing energy missed the measured or fitted one by 17 meV per atom on average, and by 48 in Cu–Au."}, "notes": ["In our tests on metals, r²SCAN made strong magnets' moments 14% too large on average, and gave moments to many that have no magnetic order, which can also shift a mixing energy.", "The distances are means over each shared site's 6 nearest atoms.", "Ru is spread evenly over 2 kinds of site, though real atoms may prefer one."], "caution": "Some of these results are doubtful; see the notes after them.", "values": {"mixing_energy_meV_per_atom": -52.9, "interaction_parameter_eV_per_shared_site": -0.423, "formation_energy_eV_per_atom": -0.253, "net_spin_moment_μB_per_atom": null, "mean_sizes_of_spin_moments_in_atomic_spheres_μB": {"Sc": 0.09, "Mn": 3.33}, "density_g_per_cm3": 5.99, "volume_Å3_per_atom": 16.44, "volume_above_vegards_law_percent": -0.9, "mean_nearest_neighbour_distances_Å": {"Ru–Ru": 2.66, "Ru–Mn": 2.59, "Mn–Mn": 2.61}}, "structure": {"cell": {"a": 5.178, "c": 8.498}, "sites": [["Sc", "4f", "1/3", "2/3", 0.0635], [{"Ru": 0.25, "Mn": 0.75}, "2a", 0, 0, 0], [{"Ru": 0.25, "Mn": 0.75}, "6h", 0.8304, 0.6608, 0.25]], "relaxed_in": "r²SCAN", "starting_structure": "one between the relaxed ScRu2 and ScMn2, both begun in the structure of ScRu2, which is a calculated one from the Materials Project"}, "ground_state": {"method": "r²SCAN", "program": "dft", "energy_above_hull_meV_per_atom": 24}, "notes_on_the_results": {"notes": ["Those differ slightly, which adds to the error of any difference between the runs, and can by itself fail a check.", "Among measured and predicted phases the hull is of Sc6Mn23 (Fm-3m), Sc6MnRu5 (Immm) and Sc3Ru2 (I4/mmm), and lies 77 meV per atom below the end members in this structure, from which the mixing energy is taken.", "The mixing energy takes the end members on the cell's own k-points, and would be −53.0 meV per atom with them on their usual meshes. In our tests on small cells of metals, the k-points left errors of up to 4 meV per atom in the mixing energy.", "The cell's spins were started in the ferrimagnetic order that was found for ScMn2. No other start was tried, so a lower state may exist, and a real alloy's spins may be disordered. The mixing energy is taken from each end member's own lowest state, which for ScRu2 has no moments.", "The cell's net moment of 0.10 μB per atom doesn't count as a value, since it depends on how this one arrangement shares the atoms between the two directions of spin.", "The structure is the supercell's average, in ScRu2's symmetry, and the atoms lie up to 0.17 Å from its sites. A learned potential took the relaxation's first steps, and DFT finished it.", "The formation energy is relative to hcp Sc (ferromagnetic in r²SCAN, unlike the real metal; the moments lower that metal by about 40 meV per Sc atom), hcp Ru and antiferromagnetic δ-Mn (lower in r²SCAN than its usual form)."]}, "run_times": {"this_property": ["r²SCAN single point, 15 runs (12 atoms): from 9 s (196 k-points, light settings) to 67 s (196 k-points, spin-polarised, light settings) on 4 vCPUs (AMD EPYC), summing to 6.7 min.", "r²SCAN single point, 4 runs (spin-polarised, light settings): from 19 s (12 atoms, 196 k-points) to 24 s (24 atoms, 96 k-points) on 16 vCPUs (AMD EPYC), summing to 89 s.", "r²SCAN relaxation, 3 runs (12 atoms): from 11 s (600 k-points, 4 steps) to 16 s (320 k-points, spin-polarised, 6 steps) on 16 vCPUs (AMD EPYC), summing to 42 s.", "r²SCAN single point with band energies (12 atoms, 320 k-points, bands at 125 k-points): 8 s on 16 vCPUs (AMD EPYC).", "The learned potential PET-OMat, first guess at the structure, which DFT may not use (12 atoms): 11 s on 4 vCPUs (AMD EPYC).", "r²SCAN single point (12 atoms, 75 k-points, spin-polarised): 3.2 min on 4 vCPUs (AMD EPYC).", "r²SCAN relaxation, 9 runs (spin-polarised): from 15 s (12 atoms, 245 k-points, 5 steps) to 7.3 min (48 atoms, 4×4×4 k-mesh, 7 steps) on 16 vCPUs (AMD EPYC), summing to 12 min.", "r²SCAN single point, 8 runs (12 atoms): from 18 s to 32 s (both of those: 245 k-points, spin-polarised, light settings) on 4 vCPUs (AMD EPYC), summing to 3.2 min.", "r²SCAN single point, 25 runs (spin-polarised): from 8 s (12 atoms, 486 k-points) to 7.0 min (48 atoms, 5×5×5 k-mesh) on 16 vCPUs (AMD EPYC), summing to 14 min.", "r²SCAN single point with band energies (12 atoms, 500 k-points, bands at 193 k-points, spin-polarised): 46 s on 16 vCPUs (AMD EPYC).", "The learned potential PET-OMat, relaxations of the shaken end members, with the choice of their supercell (48 atoms): 25 s on 4 vCPUs (AMD EPYC).", "icet and the learned potential PET-OMat, search for a special quasirandom structure, and its relaxation to start DFT from (48 atoms): 41 s on 4 vCPUs (AMD EPYC).", "Together these used 8.8 vCPU-hours.", "Its runs, timed or not, include those on its pure end members."]}}